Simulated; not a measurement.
{"formula": "SrMn2As2", "space_group": "I4/mmm", "property": "band gap", "method": {"name": "HSE06, without phonons or spin–orbit coupling", "program": "dft", "known_error": "In our tests on 44 magnetic insulators of 3d metals, HSE06 missed the measured gap, mostly an edge of absorption, by 0.7 eV on average, and was usually too wide."}, "notes": ["HSE06's band edges were sought on its k-mesh, at points where the ground state's bands lie at or near their edges, and where its own levels pointed to a narrower gap. So a place that symmetry doesn't fix is usually taken from those bands, and is only rough.", "HSE06 can hold up moments and open a false gap in a compound that is really a metal, as many with one d electron or a mixed valence are.", "Coordinates of k are in the reciprocal axes of the conventional cell.", "The remaining notes are on the crystal's structure and ground state.", "r²SCAN can choose the wrong magnetic order, or give one to a crystal that really has none."], "values": {"band_gap_eV": 1.04, "gap_type": "indirect", "valence_top_at": "near k = (0.06, 0.06, 0)", "conduction_bottom_at": "zone-boundary point k = (0.5, 0.5, 0)", "least_direct_gap_eV": 1.38, "least_direct_gap_at": "zone-boundary point k = (0, 0, 1)"}, "structure": {"cell": {"a": 4.085, "c": 13.083}, "sites": [["Sr", "2a", 0, 0, 0], ["Mn", "4d", 0, 0.5, 0.25], ["As", "4e", 0, 0, 0.3651]], "relaxed_in": "r²SCAN", "starting_structure": "a calculated one from the Open Quantum Materials Database"}, "ground_state": {"method": "r²SCAN", "program": "dft", "energy_above_hull_meV_per_atom": 0, "band_gap_eV": 0.52, "magnetic_order": "antiferromagnetic"}, "run_times": {"this_property": ["HSE06 single point with band energies (5 atoms, 75 k-points, bands at 7 k-points, spin-polarised): 27 s on 16 vCPUs (AMD EPYC)."]}}